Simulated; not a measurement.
{"formula": "RuSe2", "space_group": "Pa-3", "property": "relaxed structure and ground state", "method": {"name": "r²SCAN", "program": "dft", "in_general": "The crystal is relaxed with density functional theory in a plane-wave PAW code, using r²SCAN, a meta-GGA functional, with spin. DFT starts from a learned potential's guess (PET-MAD or PET-OMat) where that lies near the starting structure, and from the starting structure too where the guess goes far. A few collinear magnetic orders are tried wherever a moment survives, and the relaxation keeps the starting symmetry unless such an order lowers it. All this is at 0 K, for perfectly ordered crystals, without zero-point energy, spin–orbit coupling, a Hubbard U or long-range dispersion forces."}, "structure": {"cell": {"a": 5.971}, "sites": [["Ru", "4a", 0, 0, 0], ["Se", "8c", 0.3803, 0.3803, 0.3803]], "relaxed_in": "r²SCAN", "starting_structure": "a measured one from the Crystallography Open Database", "before_relaxation": {"space_group": "Pa-3", "cell": {"a": 5.934}, "sites": [["Ru", "4a", 0, 0, 0], ["Se", "8c", 0.3807, 0.3807, 0.3807]]}}, "values": {"volume_Å3_per_atom": 17.74, "density_g_per_cm3": 8.08, "formation_energy_eV_per_atom": -0.524, "cohesive_energy_eV_per_atom": 4.31, "band_gap_eV": 0.5, "least_direct_gap_eV": 0.81, "magnetic_order": "none"}, "measured": ["Measured at an unlisted temperature: a = 5.934 Å (Lutz et al., Acta Crystallographica C, 1990; COD 9014395). The relaxed volume is 1.9% larger. In the measured cell, the relaxed fractional coordinates put every atom within 0.01 Å of its measured place."], "notes_on_the_results": {"notes": ["Relaxed RuSe₂: space group Pa-3, 12 atoms in the primitive cell, 17.74 Å³ per atom, 8.08 g/cm³", "Neighbours: Ru has 6 Se at 2.49 Å [RuSe₆ octahedron, angles 85 to 95°]. Se has 1 Se at 2.48 Å and 3 Ru at 2.49 Å.", "Formation energy: −0.524 eV per atom, from hcp Ru (space group P6_3/mmc) and trigonal Se (space group P3_121).", "Magnetism: no moments survive from a start with parallel spins.", "Band gap (r²SCAN): 0.50 eV, indirect, from a point near k = (0.41, 0, 0) to Γ. The least direct gap is 0.81 eV, at Γ. Here k is in the reciprocal axes of the conventional cell."]}, "run_times": {"this_calculation": ["r²SCAN single point, 3 runs (12 atoms): from 6 s (256 k-points) to 10 s (54 k-points, spin-polarised) on 4 vCPUs, summing to 25 s.", "r²SCAN relaxation (12 atoms, 5×5×5 k-mesh, 5 steps): 10 s on 4 vCPUs (Intel Xeon).", "r²SCAN single point with band energies, 2 runs (12 atoms, 108 k-points): 8 s (bands at 15 k-points) and 12 s (bands at 66 k-points) on 4 vCPUs (Intel Xeon).", "Together these used 3.7 vCPU-minutes."]}}